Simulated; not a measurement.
{"formula": "C6H6CdN8O4", "space_group": "C2/c", "property": "orbital make-up of the electronic states", "method": {"name": "r²SCAN+rVV10, with Löwdin's projections of the states", "program": "our DFT code", "known_error": "In our tests on 61 crystals, our DFT code and VASP agreed within 0.05 eV on a centre and 1 point on a share nine times in ten, but another choice of orbitals often changes a share by 10 to 60% of itself, and typically moves a centre by 0.1 eV, or by 0.3 for an early metal's d and 0.7 for a metal's p."}, "notes": ["Our DFT code projects the states on free atoms' orbitals, made orthogonal by Löwdin's method, and our own script averages over energy, so counts and shares are approximate.", "A shell's centre is the mean energy of the middle 80% of its filled states, over all its element's atoms, and its marks are the means around their 10% and 90% points. Its count includes its share of the bonds, so a formally empty shell has one too.", "In our tests against measurement (in arXiv:1505.05245 and arXiv:2007.11150), r²SCAN put the d states of Zn and Cd 1.6 to 3.2 eV too high.", "Energies are from the valence-band top, and states are counted down to −12 eV, or −17 for Cd 4d. A shell may have gaps between its marks, so its centre is a mean and needn't be a level. Weight in a distant band can pull a mark far out, and the centre too.", "The shares of the highest filled and the lowest empty state are means over any states that are degenerate with them. Those within 0.3 eV can differ, since a flatter band nearby can outweigh that state.", "The rest of the states lies in shells that aren't named, such as most elements' outer s, or in no orbital, as between the atoms. Most metals' empty p shells aren't projected on, so their neighbours' counts and shares take in part of that weight.", "The remaining notes are on the crystal's structure and ground state.", "The gap in r²SCAN+rVV10 is typically 20 to 30% too narrow, by our tests."], "caution": "Some of these results are doubtful; see the notes after them.", "values": {"filled_shells": {"Cd 4d": {"electrons_per_atom": 10.0, "centre_eV": -5.72, "lower_mark_eV": -6.8, "upper_mark_eV": -3.8}, "C 2p": {"electrons_per_atom": 2.4, "centre_eV": -5.56, "lower_mark_eV": -9.7, "upper_mark_eV": -1.6}, "O 2p": {"electrons_per_atom": 4.8, "centre_eV": -2.6, "lower_mark_eV": -6.8, "upper_mark_eV": -0.2}, "N 2p": {"electrons_per_atom": 3.2, "centre_eV": -4.57, "lower_mark_eV": -10.8, "upper_mark_eV": -1.5}, "H 1s": {"electrons_per_atom": 0.7, "centre_eV": -5.86, "lower_mark_eV": -9.3, "upper_mark_eV": -3.1}}, "shares_within_0.3_eV_of_the_valence_band_top_percent": {"O 2p": 79, "C 2p": 9, "N 2p": 5, "Cd 4d": 3, "the rest": 3}, "shares_within_0.3_eV_of_the_conduction_band_bottom_percent": {"N 2p": 83, "C 2p": 9, "H 1s": 2, "O 2p": 1, "the rest": 5}, "shares_of_the_highest_filled_state_percent": {"O 2p": 89, "Cd 4d": 5, "N 2p": 2, "C 2p": 1, "the rest": 1}, "shares_of_the_lowest_empty_state_percent": {"N 2p": 78, "C 2p": 13, "H 1s": 2, "O 2p": 1, "the rest": 6}}, "structure": {"cell": {"a": 14.634, "b": 8.61, "c": 9.43, "beta": 117.33}, "sites": [["Cd", "4e", 0, 0.0374, 0.25], ["C", "8f", 0.0334, 0.2341, 0.5482], ["C", "8f", 0.0882, 0.3557, 0.6789], ["C", "8f", 0.2241, 0.106, 0.245], ["O", "8f", 0.0337, 0.1541, 0.9377], ["O", "8f", 0.0573, 0.2278, 0.4369], ["N", "8f", 0.1629, 0.4736, 0.055], ["N", "8f", 0.1747, 0.0231, 0.3056], ["N", "8f", 0.1757, 0.4241, 0.6702], ["N", "8f", 0.2469, 0.0576, 0.9297], ["H", "8f", 0.0332, 0.4481, 0.6629], ["H", "8f", 0.1138, 0.3044, 0.7967], ["H", "8f", 0.1898, 0.1795, 0.141]], "relaxed_in": "r²SCAN+rVV10", "starting_structure": "a measured one from the Crystallography Open Database"}, "ground_state": {"method": "r²SCAN+rVV10", "program": "our DFT code", "energy_above_hull_meV_per_atom": 278, "magnetic_order": "none"}, "notes_on_the_results": {"notes": ["What a shell has below the lowest energy that is counted, as in the 2s bands of N, O and F, is left out, so its count can be short. That limit may run through a band here, so the marks and centres of N 2p may depend on it."]}, "run_times": {"this_property": ["Our DFT code, r²SCAN+rVV10 single point with density of states (50 atoms, 48 k-points, 448-point k-mesh for the density of states): 85 s on 16 vCPUs (AMD EPYC)."]}}